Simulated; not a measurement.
{"formula": "La2ScNiRh2Sn3", "space_group": "Amm2", "property": "plasma frequency and Fermi velocity", "method": {"name": "r²SCAN", "program": "The DFT code and BoltzTraP2 26.3.1", "known_error": "In our tests on 28 metals, its plasma frequencies missed the measured ones by 13% in the median and were mostly too high, most of all in the magnets Fe and FeSn, at 1.7 and 2.6 times the measured."}, "notes": ["BoltzTraP2 interpolated the bands from 1276 irreducible k-points. The sums over the Fermi surface are at 300 K, without spin–orbit coupling. The plasma frequency is Drude's, unscreened. All electrons are taken to have one mean free path λ, which isn't calculated. Correlations that make electrons heavier are left out."], "values": {"plasma_frequency_eV": 2.99, "rms_fermi_velocity_1e5_m_per_s": 3.46, "resistivity_times_mean_free_path_1e-16_ohm_m2": 21.4, "lowest_plasma_frequency_eV": 2.47, "highest_plasma_frequency_eV": 3.73, "resistivity_times_mean_free_path_along_best_axis_1e-16_ohm_m2": 15.8, "resistivity_times_mean_free_path_along_worst_axis_1e-16_ohm_m2": 28.9}, "structure": {"cell": {"a": 3.999, "b": 12.998, "c": 7.393}, "sites": [["La", "4d", 0, 0.2076, 0], ["Sc", "2a", 0, 0, 0.3833], ["Ni", "2a", 0, 0, 0.7757], ["Rh", "4e", 0.5, 0.1577, 0.2904], ["Sn", "2b", 0.5, 0, 0.0404], ["Sn", "4e", 0.5, 0.1172, 0.6594]], "relaxed_in": "r²SCAN", "starting_structure": "a calculated one from the Open Quantum Materials Database"}, "ground_state": {"method": "r²SCAN", "program": "dft", "energy_above_hull_meV_per_atom": 71, "magnetic_order": "none"}, "notes_on_the_results": {"notes": ["The plasma frequency is 3.73 eV along a, 2.61 along b and 2.47 along c, with a root mean square of 2.99. On their own k-mesh, these sums have 0.61 states per eV and atom at the Fermi level.", "The resistivity times λ is 15.8 × 10⁻¹⁶ Ω m² along a, 23.7 along b and 28.9 along c, with a harmonic mean of 21.4."]}, "run_times": {"this_property": ["r²SCAN single point with band energies (9 atoms, 224 k-points, bands at 79 k-points): 29 s on 4 vCPUs (AMD EPYC).", "r²SCAN single point with band energies, 6 runs (9 atoms, 224 k-points): from 21 s (bands at 195 k-points) to 63 s (bands at 1,276 k-points) on 16 vCPUs (AMD EPYC), summing to 3.5 min.", "BoltzTraP2, band interpolation and Boltzmann transport, 4 runs (9 atoms, 6 bands): from 4 s (79 irreducible k-points) to 12 s (1,276 irreducible k-points) on 4 vCPUs (AMD EPYC), summing to 25 s.", "Together these used 59 vCPU-minutes."]}}